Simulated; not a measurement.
{"material": "amorphous Ta₀.₆Ga₀.₄O₂.₁ on GaN", "family": "amorphous insulators on GaN and silicon carbide", "design": {"channel": "GaN", "host": "Ta", "guest": "Ga", "share": 0.4, "nitrogen": 0}, "what": "one periodic stack of amorphous Ta₀.₆Ga₀.₄O₂.₁ and GaN(0001), with two interfaces", "formula": "Ga134Ta22H18N120O85", "method": "Quenched from the melt with the learned potential PET-MAD, and partly relaxed in r²SCAN with the channel's inner planes held. The barriers use this stack's line-up, HSE06 edges for the channel, and dielectric-dependent PBE0 edges for the vibrating glass. The channel is two mirrored halves, whose backs are capped with hydrogen and face each other across a gap.", "check_against_measurements": {"summary": "Barriers for holes were compared with 18 photoemission values from three groups, mostly of simple oxides on GaN. A change of insulator within one group's values was 0.63 eV off, against 1.03 eV for predicting no change, but among the metal oxides alone it was hardly better than predicting no change. Barriers for electrons failed the same check (1.6 eV off, no better than no change), and oxynitrides, the interface's own dipole and the other properties are unchecked.", "properties": {"barrier for holes": {"bar": "missed, with an error in a change of 0.63 eV, where 0.5 was allowed and predicting no change gives 1.03", "least_change_taken_as_resolved": "0.65 eV"}}, "failed": {"barrier for electrons": "an error in a change of 1.63 eV, against a bar of 0.50 and 1.60 for predicting no change"}}, "known_limit": "Against 12 measured cases on GaN and SiC, ten of this method's conduction edges were within about 0.8 eV, as often high as low. MgO's was about 3 eV too low, and that of an oxide of Al and Ti 1.5 eV too high. So a change in the barrier for electrons between insulators was no better than predicting none.", "caveats": ["By our own rule, a cell is partly crystallised if its cations' strongest Bragg peak is over half a perfect crystal's. Glassy ones have 0.15 to 0.4 of it, and some lie between.", "The hybrid's gaps of these glasses can miss those of real films by about 2 eV either way. Silica's is 9.9 eV against a measured 8.9 (Afanas'ev and Stesmans, 2000), and MgO's barriers on GaN are 2.3 eV for holes and 0.1 for electrons, against a measured 1.2 and 2.8 (Supardan and colleagues, 2019)."], "against_photoemission": "This very pair wasn't compared. In the check's Ta₂O₅ on GaN, the insulator's conduction edge over the channel's valence edge is 0.78 eV above one group's measured value, and the barrier for holes is 0.44 eV above one group's measured value. This design may miss by another amount.", "quench_ps": 13.8, "partly_crystallised": false, "strongest_bragg_peak_of_the_cations": 0.29, "barriers_ev": {"electrons": 1.301, "holes": 1.605}, "r2scan_gap_at_one_k_point_ev": 2.339, "largest_force_left_ev_angstrom": 0.073, "structure_from_learned_potential": {"lattice_angstrom": [[9.567, 5.524, 0.0], [-9.567, 5.524, 0.0], [0.0, 0.0, 46.436]], "sites_fractional": [["Ga", 0.996, 0.4991, 0.603], ["Ga", 0.1577, 0.827, 0.6039], ["Ga", 0.9925, 0.9991, 0.6013], ["Ga", 0.1572, 0.3306, 0.6032], ["Ga", 0.331, 0.6612, 0.6042], ["Ga", 0.3291, 0.1681, 0.6057], ["Ga", 0.4987, 0.496, 0.6058], ["Ga", 0.6583, 0.8297, 0.6031], ["Ga", 0.4839, 0.9887, 0.6053], ["Ga", 0.6658, 0.3342, 0.6059], ["Ga", 0.8305, 0.671, 0.6043], ["Ga", 0.8244, 0.1637, 0.6036], ["N", 0.1662, 0.6634, 0.5899], ["N", 0.3233, 0.9991, 0.5913], ["N", 0.1632, 0.1664, 0.5906], ["N", 0.3304, 0.4928, 0.5906], ["N", 0.4924, 0.8298, 0.5899], ["N", 0.4989, 0.3306, 0.5914], ["N", 0.66, 0.663, 0.59], ["N", 0.8235, 0.9983, 0.5892], ["N", 0.6543, 0.1609, 0.5923], ["N", 0.829, 0.5015, 0.5909], ["N", 0.9949, 0.834, 0.5893], ["N", 0.9907, 0.3297, 0.5893], ["Ga", 0.1673, 0.6663, 0.5483], ["Ga", 0.3319, 0.0002, 0.549], ["Ga", 0.1671, 0.167, 0.5484], ["Ga", 0.3337, 0.4992, 0.5486], ["Ga", 0.499, 0.8329, 0.5482], ["Ga", 0.5002, 0.3334, 0.5491], ["Ga", 0.6656, 0.6658, 0.5484], ["Ga", 0.8316, 0.9997, 0.5477], ["Ga", 0.6646, 0.1659, 0.5491], ["Ga", 0.8324, 0.5003, 0.5487], ["Ga", 0.9992, 0.8329, 0.5479], ["Ga", 0.9989, 0.3329, 0.5479], ["N", 0.0, 0.5, 0.5345], ["N", 0.1667, 0.8333, 0.5345], ["N", 0.0, 0.0, 0.5345], ["N", 0.1667, 0.3333, 0.5345], ["N", 0.3333, 0.6667, 0.5345], ["N", 0.3333, 0.1667, 0.5345], ["N", 0.5, 0.5, 0.5345], ["N", 0.6667, 0.8333, 0.5345], ["N", 0.5, 0.0, 0.5345], ["N", 0.6667, 0.3333, 0.5345], ["N", 0.8333, 0.6667, 0.5345], ["N", 0.8333, 0.1667, 0.5345], ["Ga", 0.0, 0.5, 0.4924], ["Ga", 0.1667, 0.8333, 0.4924], ["Ga", 0.0, 0.0, 0.4924], ["Ga", 0.1667, 0.3333, 0.4924], ["Ga", 0.3333, 0.6667, 0.4924], ["Ga", 0.3333, 0.1667, 0.4924], ["Ga", 0.5, 0.5, 0.4924], ["Ga", 0.6667, 0.8333, 0.4924], ["Ga", 0.5, 0.0, 0.4924], ["Ga", 0.6667, 0.3333, 0.4924], ["Ga", 0.8333, 0.6667, 0.4924], ["Ga", 0.8333, 0.1667, 0.4924], ["N", 0.1667, 0.6667, 0.4786], ["N", 0.3333, 1.0, 0.4786], ["N", 0.1667, 0.1667, 0.4786], ["N", 0.3333, 0.5, 0.4786], ["N", 0.5, 0.8333, 0.4786], ["N", 0.5, 0.3333, 0.4786], ["N", 0.6667, 0.6667, 0.4786], ["N", 0.8333, 1.0, 0.4786], ["N", 0.6667, 0.1667, 0.4786], ["N", 0.8333, 0.5, 0.4786], ["N", 0.0, 0.8333, 0.4786], ["N", 1.0, 0.3333, 0.4786], ["Ga", 0.1667, 0.6667, 0.4364], ["Ga", 0.3333, 1.0, 0.4364], ["Ga", 0.1667, 0.1667, 0.4364], ["Ga", 0.3333, 0.5, 0.4364], ["Ga", 0.5, 0.8333, 0.4364], ["Ga", 0.5, 0.3333, 0.4364], ["Ga", 0.6667, 0.6667, 0.4364], ["Ga", 0.8333, 1.0, 0.4364], ["Ga", 0.6667, 0.1667, 0.4364], ["Ga", 0.8333, 0.5, 0.4364], ["Ga", 0.0, 0.8333, 0.4364], ["Ga", 1.0, 0.3333, 0.4364], ["N", 0.0, 0.5, 0.4226], ["N", 0.1667, 0.8333, 0.4226], ["N", 0.0, 0.0, 0.4226], ["N", 0.1667, 0.3333, 0.4226], ["N", 0.3333, 0.6667, 0.4226], ["N", 0.3333, 0.1667, 0.4226], ["N", 0.5, 0.5, 0.4226], ["N", 0.6667, 0.8333, 0.4226], ["N", 0.5, 0.0, 0.4226], ["N", 0.6667, 0.3333, 0.4226], ["N", 0.8333, 0.6667, 0.4226], ["N", 0.8333, 0.1667, 0.4226], ["Ga", 0.0, 0.5, 0.3805], ["Ga", 0.1667, 0.8333, 0.3805], ["Ga", 0.0, 0.0, 0.3805], ["Ga", 0.1667, 0.3333, 0.3805], ["Ga", 0.3333, 0.6667, 0.3805], ["Ga", 0.3333, 0.1667, 0.3805], ["Ga", 0.5, 0.5, 0.3805], ["Ga", 0.6667, 0.8333, 0.3805], ["Ga", 0.5, 0.0, 0.3805], ["Ga", 0.6667, 0.3333, 0.3805], ["Ga", 0.8333, 0.6667, 0.3805], ["Ga", 0.8333, 0.1667, 0.3805], ["N", 0.1667, 0.6667, 0.3667], ["N", 0.3333, 1.0, 0.3667], ["N", 0.1667, 0.1667, 0.3667], ["N", 0.3333, 0.5, 0.3667], ["N", 0.5, 0.8333, 0.3667], ["N", 0.5, 0.3333, 0.3667], ["N", 0.6667, 0.6667, 0.3667], ["N", 0.8333, 1.0, 0.3667], ["N", 0.6667, 0.1667, 0.3667], ["N", 0.8333, 0.5, 0.3667], ["N", 0.0, 0.8333, 0.3667], ["N", 1.0, 0.3333, 0.3667], ["H", 0.3333, 1.0, 0.3448], ["H", 0.1667, 0.1667, 0.3448], ["H", 0.3333, 0.5, 0.3448], ["H", 0.5, 0.8333, 0.3448], ["H", 0.6667, 0.6667, 0.3448], ["H", 0.6667, 0.1667, 0.3448], ["H", 0.8333, 0.5, 0.3448], ["H", 0.0, 0.8333, 0.3448], ["H", 1.0, 0.3333, 0.3448], ["Ga", 0.0045, 0.4977, 0.0002], ["Ga", 0.1666, 0.8291, 0.0002], ["Ga", 0.0015, 0.9983, 0.0003], ["Ga", 0.1711, 0.3342, 0.0028], ["Ga", 0.3353, 0.6673, 0.9995], ["Ga", 0.3333, 0.1654, 0.9989], ["Ga", 0.508, 0.5037, 0.9977], ["Ga", 0.6711, 0.8319, 0.9993], ["Ga", 0.5073, 0.0005, 0.9996], ["Ga", 0.6717, 0.3314, 0.0001], ["Ga", 0.8345, 0.6647, 0.0029], ["Ga", 0.8397, 0.166, 0.0011], ["N", 0.1684, 0.6649, 0.0144], ["N", 0.3364, 0.9984, 0.012], ["N", 0.1684, 0.1642, 0.0142], ["N", 0.3402, 0.5032, 0.0133], ["N", 0.5033, 0.8325, 0.013], ["N", 0.5024, 0.3312, 0.0121], ["N", 0.6696, 0.6676, 0.0149], ["N", 0.8358, 0.9987, 0.0141], ["N", 0.6721, 0.1668, 0.0144], ["N", 0.837, 0.4972, 0.0143], ["N", 0.0036, 0.8338, 0.0145], ["N", 0.0021, 0.3329, 0.0151], ["Ga", 0.1669, 0.6663, 0.056], ["Ga", 0.3339, 0.9999, 0.0551], ["Ga", 0.1668, 0.1658, 0.056], ["Ga", 0.3354, 0.5014, 0.0555], ["Ga", 0.5007, 0.8332, 0.0553], ["Ga", 0.5003, 0.3335, 0.0549], ["Ga", 0.6663, 0.6668, 0.0561], ["Ga", 0.8334, 0.9994, 0.0559], ["Ga", 0.6675, 0.1669, 0.056], ["Ga", 0.8339, 0.4992, 0.0561], ["Ga", 0.0008, 0.8337, 0.0562], ["Ga", 0.9998, 0.3334, 0.0565], ["N", 0.0, 0.5, 0.0697], ["N", 0.1667, 0.8333, 0.0697], ["N", 0.0, 0.0, 0.0697], ["N", 0.1667, 0.3333, 0.0697], ["N", 0.3333, 0.6667, 0.0697], ["N", 0.3333, 0.1667, 0.0697], ["N", 0.5, 0.5, 0.0697], ["N", 0.6667, 0.8333, 0.0697], ["N", 0.5, 0.0, 0.0697], ["N", 0.6667, 0.3333, 0.0697], ["N", 0.8333, 0.6667, 0.0697], ["N", 0.8333, 0.1667, 0.0697], ["Ga", 0.0, 0.5, 0.1119], ["Ga", 0.1667, 0.8333, 0.1119], ["Ga", 0.0, 0.0, 0.1119], ["Ga", 0.1667, 0.3333, 0.1119], ["Ga", 0.3333, 0.6667, 0.1119], ["Ga", 0.3333, 0.1667, 0.1119], ["Ga", 0.5, 0.5, 0.1119], ["Ga", 0.6667, 0.8333, 0.1119], ["Ga", 0.5, 0.0, 0.1119], ["Ga", 0.6667, 0.3333, 0.1119], ["Ga", 0.8333, 0.6667, 0.1119], ["Ga", 0.8333, 0.1667, 0.1119], ["N", 0.1667, 0.6667, 0.1256], ["N", 0.3333, 1.0, 0.1256], ["N", 0.1667, 0.1667, 0.1256], ["N", 0.3333, 0.5, 0.1256], ["N", 0.5, 0.8333, 0.1256], ["N", 0.5, 0.3333, 0.1256], ["N", 0.6667, 0.6667, 0.1256], ["N", 0.8333, 1.0, 0.1256], ["N", 0.6667, 0.1667, 0.1256], ["N", 0.8333, 0.5, 0.1256], ["N", 0.0, 0.8333, 0.1256], ["N", 1.0, 0.3333, 0.1256], ["Ga", 0.1667, 0.6667, 0.1678], ["Ga", 0.3333, 1.0, 0.1678], ["Ga", 0.1667, 0.1667, 0.1678], ["Ga", 0.3333, 0.5, 0.1678], ["Ga", 0.5, 0.8333, 0.1678], ["Ga", 0.5, 0.3333, 0.1678], ["Ga", 0.6667, 0.6667, 0.1678], ["Ga", 0.8333, 1.0, 0.1678], ["Ga", 0.6667, 0.1667, 0.1678], ["Ga", 0.8333, 0.5, 0.1678], ["Ga", 0.0, 0.8333, 0.1678], ["Ga", 1.0, 0.3333, 0.1678], ["N", 0.0, 0.5, 0.1816], ["N", 0.1667, 0.8333, 0.1816], ["N", 0.0, 0.0, 0.1816], ["N", 0.1667, 0.3333, 0.1816], ["N", 0.3333, 0.6667, 0.1816], ["N", 0.3333, 0.1667, 0.1816], ["N", 0.5, 0.5, 0.1816], ["N", 0.6667, 0.8333, 0.1816], ["N", 0.5, 0.0, 0.1816], ["N", 0.6667, 0.3333, 0.1816], ["N", 0.8333, 0.6667, 0.1816], ["N", 0.8333, 0.1667, 0.1816], ["Ga", 0.0, 0.5, 0.2237], ["Ga", 0.1667, 0.8333, 0.2237], ["Ga", 0.0, 0.0, 0.2237], ["Ga", 0.1667, 0.3333, 0.2237], ["Ga", 0.3333, 0.6667, 0.2237], ["Ga", 0.3333, 0.1667, 0.2237], ["Ga", 0.5, 0.5, 0.2237], ["Ga", 0.6667, 0.8333, 0.2237], ["Ga", 0.5, 0.0, 0.2237], ["Ga", 0.6667, 0.3333, 0.2237], ["Ga", 0.8333, 0.6667, 0.2237], ["Ga", 0.8333, 0.1667, 0.2237], ["N", 0.1667, 0.6667, 0.2375], ["N", 0.3333, 1.0, 0.2375], ["N", 0.1667, 0.1667, 0.2375], ["N", 0.3333, 0.5, 0.2375], ["N", 0.5, 0.8333, 0.2375], ["N", 0.5, 0.3333, 0.2375], ["N", 0.6667, 0.6667, 0.2375], ["N", 0.8333, 1.0, 0.2375], ["N", 0.6667, 0.1667, 0.2375], ["N", 0.8333, 0.5, 0.2375], ["N", 0.0, 0.8333, 0.2375], ["N", 1.0, 0.3333, 0.2375], ["H", 0.3333, 1.0, 0.2595], ["H", 0.1667, 0.1667, 0.2595], ["H", 0.3333, 0.5, 0.2595], ["H", 0.5, 0.8333, 0.2595], ["H", 0.6667, 0.6667, 0.2595], ["H", 0.6667, 0.1667, 0.2595], ["H", 0.8333, 0.5, 0.2595], ["H", 0.0, 0.8333, 0.2595], ["H", 1.0, 0.3333, 0.2595], ["Ta", 0.9329, 0.5699, 0.7671], ["Ta", 0.4142, 0.9063, 0.682], ["Ga", 0.3573, 0.5135, 0.9019], ["O", 0.1542, 0.3331, 0.9642], ["O", 0.2455, 0.7967, 0.9057], ["Ga", 0.5018, 0.6559, 0.6666], ["O", 0.7739, 0.7012, 0.8511], ["O", 0.5385, 0.5196, 0.9599], ["Ga", 0.6949, 0.5399, 0.6705], ["O", 0.5525, 0.2742, 0.8433], ["O", 0.3886, 0.9638, 0.7247], ["O", 0.058, 0.4353, 0.846], ["O", 0.5159, 0.6675, 0.9086], ["O", 0.8202, 0.1693, 0.6442], ["O", 0.9038, 0.2522, 0.6929], ["O", 0.1309, 0.7937, 0.9605], ["O", 0.3388, 0.6231, 0.6429], ["O", 0.9578, 0.0048, 0.6399], ["O", 0.583, 0.1951, 0.9106], ["O", 0.8249, 0.797, 0.9178], ["O", 0.1457, 0.0155, 0.8517], ["Ta", 0.4936, 0.8114, 0.8081], ["O", 0.9926, 0.1611, 0.7318], ["O", 0.2863, 0.4585, 0.7914], ["O", 0.5859, 0.0886, 0.6802], ["O", 0.6028, 0.8543, 0.8477], ["O", 0.3263, 0.1948, 0.7121], ["O", 0.0866, 0.709, 0.7483], ["O", 0.1185, 0.317, 0.6427], ["O", 0.6611, 0.6767, 0.687], ["O", 0.8627, 0.9791, 0.6885], ["Ta", 0.9621, 0.1417, 0.6668], ["Ta", 0.0157, 0.0632, 0.8391], ["O", 0.8559, 0.1194, 0.8385], ["O", 0.1257, 0.5457, 0.6899], ["O", 0.5928, 0.0174, 0.8049], ["Ta", 0.7329, 0.9984, 0.8697], ["Ta", 0.8631, 0.2254, 0.7399], ["O", 0.077, 0.9278, 0.7222], ["Ga", 0.8038, 0.5011, 0.9402], ["O", 0.5319, 0.192, 0.7666], ["Ta", 0.5034, 0.1485, 0.8725], ["O", 0.5144, 0.4874, 0.6463], ["O", 0.9064, 0.9942, 0.8734], ["O", 0.3314, 0.123, 0.8946], ["Ga", 0.5931, 0.3351, 0.7345], ["O", 0.8268, 0.4845, 0.8638], ["Ga", 0.6343, 0.6671, 0.9357], ["O", 0.189, 0.159, 0.7627], ["O", 0.6842, 0.0696, 0.7419], ["O", 0.8709, 0.312, 0.9173], ["Ga", 0.2024, 0.479, 0.6651], ["O", 0.4176, 0.835, 0.774], ["O", 0.1771, 0.4999, 0.9152], ["Ga", 0.7742, 0.1503, 0.8075], ["Ga", 0.8402, 0.9663, 0.9371], ["Ga", 0.1956, 0.8553, 0.7265], ["O", 0.3433, 0.4657, 0.6855], ["Ta", 0.3308, 0.3278, 0.7774], ["O", 0.3112, 0.6932, 0.9606], ["Ta", 0.0361, 0.3272, 0.9349], ["O", 0.3286, 0.4744, 0.8629], ["O", 0.9076, 0.9217, 0.8126], ["O", 0.5599, 0.3828, 0.6944], ["O", 0.1102, 0.9479, 0.9141], ["O", 0.4748, 0.4016, 0.7517], ["Ga", 0.5109, 0.0131, 0.7574], ["Ta", 0.2243, 0.46, 0.8318], ["Ta", 0.6033, 0.3323, 0.8012], ["O", 0.8644, 0.5619, 0.6871], ["O", 0.9928, 0.4868, 0.6423], ["Ta", 0.3729, 0.3118, 0.6779], ["O", 0.8407, 0.6544, 0.9637], ["O", 0.6891, 0.8344, 0.9599], ["O", 0.8149, 0.6876, 0.6435], ["O", 0.7015, 0.5256, 0.9107], ["O", 0.4027, 0.2696, 0.8058], ["Ta", 0.1683, 0.6663, 0.9361], ["O", 0.6533, 0.5135, 0.8111], ["O", 0.0217, 0.4915, 0.9596], ["O", 0.4644, 0.7789, 0.6896], ["O", 0.6921, 0.3494, 0.6467], ["O", 0.9668, 0.632, 0.9188], ["O", 0.9897, 0.9745, 0.9602], ["O", 0.1437, 0.1956, 0.6848], ["O", 0.3414, 0.1995, 0.6456], ["Ta", 0.222, 0.1584, 0.925], ["O", 0.1387, 0.25, 0.8271], ["Ta", 0.0398, 0.6323, 0.6697], ["O", 0.9454, 0.4219, 0.7486], ["Ta", 0.1962, 0.9121, 0.8806], ["O", 0.2093, 0.8112, 0.6882], ["O", 0.64, 0.8147, 0.6424], ["Ta", 0.6953, 0.1648, 0.936], ["O", 0.6126, 0.743, 0.7958], ["O", 0.3003, 0.1543, 0.9594], ["O", 0.0421, 0.1676, 0.919], ["O", 0.8962, 0.2016, 0.7788], ["O", 0.3294, 0.6664, 0.8245], ["Ga", 0.9143, 0.4551, 0.8344], ["Ta", 0.7422, 0.2585, 0.6757], ["O", 0.5608, 0.0412, 0.9616], ["Ta", 0.1296, 0.112, 0.7236], ["O", 0.8596, 0.1655, 0.9605], ["Ga", 0.9796, 0.8096, 0.9416], ["O", 0.8607, 0.7012, 0.7797], ["O", 0.0323, 0.7548, 0.8688], ["O", 0.7637, 0.3128, 0.8135], ["O", 0.0926, 0.7642, 0.6397], ["O", 0.7258, 0.4389, 0.7648], ["O", 0.655, 0.1152, 0.8662], ["O", 0.993, 0.5725, 0.8039], ["O", 0.3695, 0.9678, 0.8594], ["O", 0.7249, 0.2985, 0.7151], ["Ga", 0.7912, 0.8273, 0.6634], ["O", 0.7291, 0.0192, 0.9128], ["Ta", 0.8395, 0.6366, 0.8823], ["Ta", 0.7636, 0.7219, 0.8096], ["O", 0.7172, 0.3331, 0.9602], ["O", 0.4122, 0.9224, 0.642], ["O", 0.3188, 0.3415, 0.9147]]}, "structure_after_r2scan": {"lattice_angstrom": [[9.567, 5.524, 0.0], [-9.567, 5.524, 0.0], [0.0, 0.0, 46.436]], "sites_fractional": [["Ga", 0.9974, 0.4991, 0.603], ["Ga", 0.1595, 0.8272, 0.6037], ["Ga", 0.9947, 0.9996, 0.6015], ["Ga", 0.1592, 0.331, 0.603], ["Ga", 0.3329, 0.6618, 0.604], ["Ga", 0.331, 0.1685, 0.6061], ["Ga", 0.5006, 0.4961, 0.6059], ["Ga", 0.6601, 0.8301, 0.6031], ["Ga", 0.4861, 0.9894, 0.6048], ["Ga", 0.6672, 0.3346, 0.6059], ["Ga", 0.8319, 0.6711, 0.6044], ["Ga", 0.8263, 0.1637, 0.6037], ["N", 0.1675, 0.6634, 0.5899], ["N", 0.3248, 0.9996, 0.5914], ["N", 0.1654, 0.1669, 0.5907], ["N", 0.3323, 0.4932, 0.5907], ["N", 0.4944, 0.83, 0.5898], ["N", 0.5001, 0.3307, 0.5915], ["N", 0.6614, 0.6631, 0.5901], ["N", 0.8255, 0.9986, 0.5894], ["N", 0.6566, 0.1616, 0.5923], ["N", 0.8305, 0.5017, 0.5909], ["N", 0.9963, 0.8342, 0.5894], ["N", 0.9924, 0.3299, 0.5895], ["Ga", 0.1673, 0.6663, 0.5482], ["Ga", 0.332, 0.0004, 0.5489], ["Ga", 0.1675, 0.1671, 0.5484], ["Ga", 0.334, 0.4992, 0.5486], ["Ga", 0.4993, 0.8329, 0.5481], ["Ga", 0.5002, 0.3333, 0.5491], ["Ga", 0.6658, 0.6658, 0.5485], ["Ga", 0.8318, 0.9998, 0.5478], ["Ga", 0.6649, 0.166, 0.5491], ["Ga", 0.8327, 0.5005, 0.5487], ["Ga", 0.9993, 0.8329, 0.5479], ["Ga", 0.9991, 0.3329, 0.5479], ["N", 0.0, 0.5, 0.5345], ["N", 0.1667, 0.8333, 0.5345], ["N", 0.0, 0.0, 0.5345], ["N", 0.1667, 0.3333, 0.5345], ["N", 0.3333, 0.6667, 0.5345], ["N", 0.3333, 0.1667, 0.5345], ["N", 0.5, 0.5, 0.5345], ["N", 0.6667, 0.8333, 0.5345], ["N", 0.5, 0.0, 0.5345], ["N", 0.6667, 0.3333, 0.5345], ["N", 0.8333, 0.6667, 0.5345], ["N", 0.8333, 0.1667, 0.5345], ["Ga", 0.0, 0.5, 0.4924], ["Ga", 0.1667, 0.8333, 0.4924], ["Ga", 0.0, 0.0, 0.4924], ["Ga", 0.1667, 0.3333, 0.4924], ["Ga", 0.3333, 0.6667, 0.4924], ["Ga", 0.3333, 0.1667, 0.4924], ["Ga", 0.5, 0.5, 0.4924], ["Ga", 0.6667, 0.8333, 0.4924], ["Ga", 0.5, 0.0, 0.4924], ["Ga", 0.6667, 0.3333, 0.4924], ["Ga", 0.8333, 0.6667, 0.4924], ["Ga", 0.8333, 0.1667, 0.4924], ["N", 0.1667, 0.6667, 0.4786], ["N", 0.3333, 1.0, 0.4786], ["N", 0.1667, 0.1667, 0.4786], ["N", 0.3333, 0.5, 0.4786], ["N", 0.5, 0.8333, 0.4786], ["N", 0.5, 0.3333, 0.4786], ["N", 0.6667, 0.6667, 0.4786], ["N", 0.8333, 1.0, 0.4786], ["N", 0.6667, 0.1667, 0.4786], ["N", 0.8333, 0.5, 0.4786], ["N", 0.0, 0.8333, 0.4786], ["N", 1.0, 0.3333, 0.4786], ["Ga", 0.1667, 0.6667, 0.4364], ["Ga", 0.3333, 1.0, 0.4364], ["Ga", 0.1667, 0.1667, 0.4364], ["Ga", 0.3333, 0.5, 0.4364], ["Ga", 0.5, 0.8333, 0.4364], ["Ga", 0.5, 0.3333, 0.4364], ["Ga", 0.6667, 0.6667, 0.4364], ["Ga", 0.8333, 1.0, 0.4364], ["Ga", 0.6667, 0.1667, 0.4364], ["Ga", 0.8333, 0.5, 0.4364], ["Ga", 0.0, 0.8333, 0.4364], ["Ga", 1.0, 0.3333, 0.4364], ["N", 0.0, 0.5, 0.4226], ["N", 0.1667, 0.8333, 0.4226], ["N", 0.0, 0.0, 0.4226], ["N", 0.1667, 0.3333, 0.4226], ["N", 0.3333, 0.6667, 0.4226], ["N", 0.3333, 0.1667, 0.4226], ["N", 0.5, 0.5, 0.4226], ["N", 0.6667, 0.8333, 0.4226], ["N", 0.5, 0.0, 0.4226], ["N", 0.6667, 0.3333, 0.4226], ["N", 0.8333, 0.6667, 0.4226], ["N", 0.8333, 0.1667, 0.4226], ["Ga", 0.0, 0.5, 0.3805], ["Ga", 0.1667, 0.8333, 0.3805], ["Ga", 0.0, 0.0, 0.3805], ["Ga", 0.1667, 0.3333, 0.3805], ["Ga", 0.3333, 0.6667, 0.3805], ["Ga", 0.3333, 0.1667, 0.3805], ["Ga", 0.5, 0.5, 0.3805], ["Ga", 0.6667, 0.8333, 0.3805], ["Ga", 0.5, 0.0, 0.3805], ["Ga", 0.6667, 0.3333, 0.3805], ["Ga", 0.8333, 0.6667, 0.3805], ["Ga", 0.8333, 0.1667, 0.3805], ["N", 0.1667, 0.6667, 0.3667], ["N", 0.3333, 1.0, 0.3667], ["N", 0.1667, 0.1667, 0.3667], ["N", 0.3333, 0.5, 0.3667], ["N", 0.5, 0.8333, 0.3667], ["N", 0.5, 0.3333, 0.3667], ["N", 0.6667, 0.6667, 0.3667], ["N", 0.8333, 1.0, 0.3667], ["N", 0.6667, 0.1667, 0.3667], ["N", 0.8333, 0.5, 0.3667], ["N", 0.0, 0.8333, 0.3667], ["N", 1.0, 0.3333, 0.3667], ["H", 0.3333, 1.0, 0.3448], ["H", 0.1667, 0.1667, 0.3448], ["H", 0.3333, 0.5, 0.3448], ["H", 0.5, 0.8333, 0.3448], ["H", 0.6667, 0.6667, 0.3448], ["H", 0.6667, 0.1667, 0.3448], ["H", 0.8333, 0.5, 0.3448], ["H", 0.0, 0.8333, 0.3448], ["H", 1.0, 0.3333, 0.3448], ["Ga", 0.0062, 0.5033, 0.0003], ["Ga", 0.1691, 0.8336, 0.0001], ["Ga", 0.0009, 0.001, 0.9995], ["Ga", 0.1727, 0.339, 0.003], ["Ga", 0.3373, 0.6713, 0.9996], ["Ga", 0.3347, 0.1692, 0.9989], ["Ga", 0.5097, 0.505, 0.9983], ["Ga", 0.6711, 0.8321, 0.9993], ["Ga", 0.5098, 0.0039, 0.9999], ["Ga", 0.6727, 0.3353, 0.0004], ["Ga", 0.8363, 0.6675, 0.0015], ["Ga", 0.842, 0.1713, 0.0011], ["N", 0.1703, 0.6692, 0.0143], ["N", 0.3388, 0.0023, 0.0119], ["N", 0.1682, 0.1673, 0.0137], ["N", 0.3427, 0.5071, 0.0134], ["N", 0.5055, 0.8356, 0.0131], ["N", 0.5031, 0.3326, 0.0127], ["N", 0.6723, 0.6696, 0.0148], ["N", 0.836, 0.0017, 0.0135], ["N", 0.6742, 0.1705, 0.0145], ["N", 0.8385, 0.5011, 0.0142], ["N", 0.0049, 0.8373, 0.0139], ["N", 0.0041, 0.3381, 0.0151], ["Ga", 0.167, 0.6668, 0.056], ["Ga", 0.3343, 0.0005, 0.0551], ["Ga", 0.1666, 0.166, 0.0558], ["Ga", 0.3359, 0.5021, 0.0556], ["Ga", 0.501, 0.8336, 0.0554], ["Ga", 0.5004, 0.3335, 0.0552], ["Ga", 0.667, 0.667, 0.056], ["Ga", 0.8334, 0.9997, 0.0557], ["Ga", 0.6677, 0.1674, 0.0561], ["Ga", 0.834, 0.5, 0.056], ["Ga", 0.0006, 0.834, 0.0558], ["Ga", 0.9998, 0.3341, 0.0565], ["N", 0.0, 0.5, 0.0697], ["N", 0.1667, 0.8333, 0.0697], ["N", 0.0, 0.0, 0.0697], ["N", 0.1667, 0.3333, 0.0697], ["N", 0.3333, 0.6667, 0.0697], ["N", 0.3333, 0.1667, 0.0697], ["N", 0.5, 0.5, 0.0697], ["N", 0.6667, 0.8333, 0.0697], ["N", 0.5, 0.0, 0.0697], ["N", 0.6667, 0.3333, 0.0697], ["N", 0.8333, 0.6667, 0.0697], ["N", 0.8333, 0.1667, 0.0697], ["Ga", 0.0, 0.5, 0.1119], ["Ga", 0.1667, 0.8333, 0.1119], ["Ga", 0.0, 0.0, 0.1119], ["Ga", 0.1667, 0.3333, 0.1119], ["Ga", 0.3333, 0.6667, 0.1119], ["Ga", 0.3333, 0.1667, 0.1119], ["Ga", 0.5, 0.5, 0.1119], ["Ga", 0.6667, 0.8333, 0.1119], ["Ga", 0.5, 0.0, 0.1119], ["Ga", 0.6667, 0.3333, 0.1119], ["Ga", 0.8333, 0.6667, 0.1119], ["Ga", 0.8333, 0.1667, 0.1119], ["N", 0.1667, 0.6667, 0.1256], ["N", 0.3333, 1.0, 0.1256], ["N", 0.1667, 0.1667, 0.1256], ["N", 0.3333, 0.5, 0.1256], ["N", 0.5, 0.8333, 0.1256], ["N", 0.5, 0.3333, 0.1256], ["N", 0.6667, 0.6667, 0.1256], ["N", 0.8333, 1.0, 0.1256], ["N", 0.6667, 0.1667, 0.1256], ["N", 0.8333, 0.5, 0.1256], ["N", 0.0, 0.8333, 0.1256], ["N", 1.0, 0.3333, 0.1256], ["Ga", 0.1667, 0.6667, 0.1678], ["Ga", 0.3333, 1.0, 0.1678], ["Ga", 0.1667, 0.1667, 0.1678], ["Ga", 0.3333, 0.5, 0.1678], ["Ga", 0.5, 0.8333, 0.1678], ["Ga", 0.5, 0.3333, 0.1678], ["Ga", 0.6667, 0.6667, 0.1678], ["Ga", 0.8333, 1.0, 0.1678], ["Ga", 0.6667, 0.1667, 0.1678], ["Ga", 0.8333, 0.5, 0.1678], ["Ga", 0.0, 0.8333, 0.1678], ["Ga", 1.0, 0.3333, 0.1678], ["N", 0.0, 0.5, 0.1816], ["N", 0.1667, 0.8333, 0.1816], ["N", 0.0, 0.0, 0.1816], ["N", 0.1667, 0.3333, 0.1816], ["N", 0.3333, 0.6667, 0.1816], ["N", 0.3333, 0.1667, 0.1816], ["N", 0.5, 0.5, 0.1816], ["N", 0.6667, 0.8333, 0.1816], ["N", 0.5, 0.0, 0.1816], ["N", 0.6667, 0.3333, 0.1816], ["N", 0.8333, 0.6667, 0.1816], ["N", 0.8333, 0.1667, 0.1816], ["Ga", 0.0, 0.5, 0.2237], ["Ga", 0.1667, 0.8333, 0.2237], ["Ga", 0.0, 0.0, 0.2237], ["Ga", 0.1667, 0.3333, 0.2237], ["Ga", 0.3333, 0.6667, 0.2237], ["Ga", 0.3333, 0.1667, 0.2237], ["Ga", 0.5, 0.5, 0.2237], ["Ga", 0.6667, 0.8333, 0.2237], ["Ga", 0.5, 0.0, 0.2237], ["Ga", 0.6667, 0.3333, 0.2237], ["Ga", 0.8333, 0.6667, 0.2237], ["Ga", 0.8333, 0.1667, 0.2237], ["N", 0.1667, 0.6667, 0.2375], ["N", 0.3333, 1.0, 0.2375], ["N", 0.1667, 0.1667, 0.2375], ["N", 0.3333, 0.5, 0.2375], ["N", 0.5, 0.8333, 0.2375], ["N", 0.5, 0.3333, 0.2375], ["N", 0.6667, 0.6667, 0.2375], ["N", 0.8333, 1.0, 0.2375], ["N", 0.6667, 0.1667, 0.2375], ["N", 0.8333, 0.5, 0.2375], ["N", 0.0, 0.8333, 0.2375], ["N", 1.0, 0.3333, 0.2375], ["H", 0.3333, 1.0, 0.2595], ["H", 0.1667, 0.1667, 0.2595], ["H", 0.3333, 0.5, 0.2595], ["H", 0.5, 0.8333, 0.2595], ["H", 0.6667, 0.6667, 0.2595], ["H", 0.6667, 0.1667, 0.2595], ["H", 0.8333, 0.5, 0.2595], ["H", 0.0, 0.8333, 0.2595], ["H", 1.0, 0.3333, 0.2595], ["Ta", 0.9388, 0.5768, 0.7666], ["Ta", 0.4196, 0.9103, 0.6814], ["Ga", 0.3685, 0.529, 0.9026], ["O", 0.1604, 0.3565, 0.9646], ["O", 0.2656, 0.8202, 0.9056], ["Ga", 0.5062, 0.6611, 0.6669], ["O", 0.7859, 0.708, 0.8509], ["O", 0.545, 0.5093, 0.9609], ["Ga", 0.6995, 0.5444, 0.671], ["O", 0.579, 0.2981, 0.8439], ["O", 0.3938, 0.9715, 0.7239], ["O", 0.0664, 0.4409, 0.8432], ["O", 0.5364, 0.6713, 0.9091], ["O", 0.8259, 0.1716, 0.6443], ["O", 0.9094, 0.2563, 0.6926], ["O", 0.1443, 0.8116, 0.96], ["O", 0.343, 0.6273, 0.6428], ["O", 0.9643, 0.0088, 0.6401], ["O", 0.5889, 0.1965, 0.9109], ["O", 0.8352, 0.7999, 0.9163], ["O", 0.1584, 0.0334, 0.8507], ["Ta", 0.5092, 0.8301, 0.8091], ["O", 0.004, 0.1748, 0.7316], ["O", 0.3236, 0.4853, 0.794], ["O", 0.5909, 0.0922, 0.6799], ["O", 0.6233, 0.866, 0.849], ["O", 0.3366, 0.2111, 0.7142], ["O", 0.0903, 0.7144, 0.7469], ["O", 0.125, 0.3195, 0.6428], ["O", 0.6664, 0.682, 0.6871], ["O", 0.8697, 0.9835, 0.6887], ["Ta", 0.9694, 0.1461, 0.6672], ["Ta", 0.029, 0.0797, 0.8373], ["O", 0.8746, 0.1404, 0.8384], ["O", 0.1306, 0.5495, 0.6898], ["O", 0.6035, 0.0297, 0.809], ["Ta", 0.7517, 0.0146, 0.8699], ["Ta", 0.8689, 0.2311, 0.7395], ["O", 0.0862, 0.938, 0.7219], ["Ga", 0.8417, 0.5038, 0.9402], ["O", 0.5506, 0.197, 0.7662], ["Ta", 0.5209, 0.1653, 0.8717], ["O", 0.5187, 0.4876, 0.6467], ["O", 0.9262, 0.013, 0.8726], ["O", 0.3472, 0.1436, 0.8933], ["Ga", 0.5962, 0.3395, 0.7349], ["O", 0.849, 0.4998, 0.864], ["Ga", 0.6466, 0.6465, 0.9353], ["O", 0.1894, 0.1614, 0.7645], ["O", 0.6923, 0.0702, 0.7401], ["O", 0.8767, 0.336, 0.9188], ["Ga", 0.2062, 0.4828, 0.6648], ["O", 0.4364, 0.8509, 0.7744], ["O", 0.1873, 0.5166, 0.9157], ["Ga", 0.7833, 0.167, 0.8082], ["Ga", 0.8252, 0.9471, 0.9368], ["Ga", 0.2007, 0.8621, 0.7257], ["O", 0.3491, 0.4731, 0.6851], ["Ta", 0.321, 0.3166, 0.7853], ["O", 0.3183, 0.7037, 0.9609], ["Ta", 0.0424, 0.3388, 0.9348], ["O", 0.3332, 0.484, 0.8639], ["O", 0.9192, 0.9333, 0.8127], ["O", 0.5636, 0.3918, 0.696], ["O", 0.1238, 0.9661, 0.9134], ["O", 0.4754, 0.3822, 0.7611], ["Ga", 0.5204, 0.02, 0.7549], ["Ta", 0.2433, 0.4858, 0.8316], ["Ta", 0.6034, 0.3425, 0.7999], ["O", 0.8683, 0.5642, 0.6871], ["O", 0.9968, 0.4891, 0.6424], ["Ta", 0.377, 0.318, 0.6779], ["O", 0.8523, 0.6586, 0.9623], ["O", 0.6852, 0.8191, 0.96], ["O", 0.8186, 0.6903, 0.6436], ["O", 0.7246, 0.5319, 0.9122], ["O", 0.4034, 0.2487, 0.8098], ["Ta", 0.1843, 0.6871, 0.9349], ["O", 0.6504, 0.5231, 0.81], ["O", 0.0196, 0.5104, 0.9592], ["O", 0.4706, 0.7843, 0.6898], ["O", 0.6939, 0.3504, 0.6466], ["O", 0.9907, 0.6531, 0.9176], ["O", 0.9837, 0.9777, 0.9592], ["O", 0.1528, 0.2027, 0.6853], ["O", 0.3449, 0.2013, 0.6462], ["Ta", 0.2411, 0.1789, 0.9238], ["O", 0.1634, 0.2655, 0.8219], ["Ta", 0.0442, 0.6358, 0.6697], ["O", 0.9516, 0.4267, 0.749], ["Ta", 0.2097, 0.9322, 0.8799], ["O", 0.2145, 0.8148, 0.6879], ["O", 0.6448, 0.8174, 0.6425], ["Ta", 0.7015, 0.1738, 0.9374], ["O", 0.6271, 0.7622, 0.7961], ["O", 0.3025, 0.1623, 0.9594], ["O", 0.0718, 0.2015, 0.9169], ["O", 0.8968, 0.2027, 0.7783], ["O", 0.3423, 0.6893, 0.827], ["Ga", 0.9241, 0.467, 0.8329], ["Ta", 0.7477, 0.2623, 0.6755], ["O", 0.5681, 0.043, 0.9619], ["Ta", 0.14, 0.1222, 0.7248], ["O", 0.8708, 0.1831, 0.9605], ["Ga", 0.9917, 0.8213, 0.9408], ["O", 0.872, 0.7108, 0.781], ["O", 0.0464, 0.7734, 0.8686], ["O", 0.7729, 0.3304, 0.8113], ["O", 0.0975, 0.7669, 0.6398], ["O", 0.7328, 0.4538, 0.7631], ["O", 0.6722, 0.13, 0.8664], ["O", 0.0079, 0.5854, 0.8028], ["O", 0.3833, 0.9878, 0.8583], ["O", 0.7302, 0.3021, 0.7148], ["Ga", 0.797, 0.8318, 0.6634], ["O", 0.7456, 0.0314, 0.9134], ["Ta", 0.8553, 0.6487, 0.8826], ["Ta", 0.7716, 0.731, 0.8099], ["O", 0.7204, 0.3356, 0.961], ["O", 0.4175, 0.9255, 0.6417], ["O", 0.3454, 0.3638, 0.916]]}, "definitions": "The barrier for holes is the channel's valence edge less the insulator's, and that for electrons is the insulator's conduction edge less the channel's. By our own rule, the glass's valence edge passes over one filled level for every 20 anions, which in oxides usually puts it 0.2 to 0.7 eV under the highest, and with nitrogen can put it further. Its conduction edge passes over up to as many empty levels that are spread over fewer than ten atoms.", "run_times": ["r²SCAN and HSE06 on the channel's crystal (4 atoms): 11 s on 16 vCPUs (Intel Xeon).", "melt, quench and vibrations of the glass with PET-MAD, 6 runs (105 atoms): 2,636 to 2,889 s each on 4 vCPUs (AMD EPYC).", "r²SCAN relaxation of the glass in the DFT code, 6 runs (105 atoms): 192 to 932 s each on 16 vCPUs (AMD EPYC, Intel Xeon).", "levels of the glass in the DFT code, once with HSE06 and twice with dielectric-dependent PBE0, 6 runs (105 atoms): 303 to 545 s each on 16 vCPUs (AMD EPYC, Intel Xeon).", "melt and quench of the insulator on the channel with PET-MAD, 10 runs (289 atoms): 1,461 to 2,188 s each on 16 vCPUs (AMD EPYC).", "r²SCAN relaxation of the stack in the DFT code, 10 runs (379 atoms): 429 to 656 s each on 16 vCPUs (AMD EPYC, Intel Xeon)."]}